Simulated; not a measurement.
{"formula": "Ag5Au6Bi", "space_group": "Immm", "property": "orbital make-up of the electronic states", "method": {"name": "r²SCAN, with Löwdin's projections of the states", "program": "our DFT code", "known_error": "In our tests on 61 crystals, our DFT code and VASP agreed within 0.05 eV on a centre and 1 point on a share nine times in ten, but another choice of orbitals often changes a share by 10 to 60% of itself, and typically moves a centre by 0.1 eV, or by 0.3 for an early metal's d and 0.7 for a metal's p."}, "notes": ["Our DFT code projects the states on free atoms' orbitals, made orthogonal by Löwdin's method, and our own script averages over energy, so counts and shares are approximate.", "A shell's centre is the mean energy of the middle 80% of its filled states, over all its element's atoms, and its marks are the means around their 10% and 90% points. Its count includes its share of the bonds, so a formally empty shell has one too.", "Energies are from the Fermi level, and states are counted down to −12 eV, or −17 for Bi 6s and Bi 6p. A shell may have gaps between its marks, so its centre is a mean and needn't be a level. Weight in a distant band can pull a mark far out, and the centre too.", "Densities of states are of both spins, and are converged to about 5%, except beside narrow peaks and in dips. Those at the Fermi level are averaged over about 0.1 eV, so beside a steep edge they take in its tail.", "These states are calculated without spin–orbit coupling, which would split Au 5d and Bi 6p."], "caution": "Some of these results are doubtful; see the notes after them.", "values": {"filled_shells": {"Ag 4d": {"electrons_per_atom": 9.9, "centre_eV": -4.63, "lower_mark_eV": -6.1, "upper_mark_eV": -3.0}, "Au 5d": {"electrons_per_atom": 9.8, "centre_eV": -4.29, "lower_mark_eV": -6.0, "upper_mark_eV": -2.7}, "Bi 6s": {"electrons_per_atom": 1.9, "centre_eV": -11.09, "lower_mark_eV": -12.4, "upper_mark_eV": -3.2}, "Bi 6p": {"electrons_per_atom": 3.5, "centre_eV": -3.87, "lower_mark_eV": -7.0, "upper_mark_eV": -0.5}}, "states_at_the_fermi_level_per_eV_per_atom": 0.28, "mean_states_per_eV_per_atom_in_ranges_from_the_fermi_level": {"−1.5 to 0 eV": 0.29, "−0.3 to 0 eV": 0.28, "0 to 0.3 eV": 0.29, "0 to 1.5 eV": 0.26}, "shares_at_the_fermi_level_percent": {"Bi 6p": 20, "Au 5d": 14, "Ag 4d": 7, "Bi 6s": 1, "the rest": 58}, "states_at_the_fermi_level_per_eV_per_atom_of_its_element": {"Ag 4d": 0.047, "Au 5d": 0.078, "Bi 6s": 0.026, "Bi 6p": 0.67}}, "structure": {"cell": {"a": 4.148, "b": 8.402, "c": 12.667}, "sites": [["Ag", "2a", 0, 0, 0], ["Ag", "4i", 0, 0, 0.3251], ["Ag", "4j", 0.5, 0, 0.1665], ["Au", "4h", 0, 0.2648, 0.5], ["Au", "8l", 0, 0.2441, 0.1698], ["Bi", "2d", 0.5, 0, 0.5]], "relaxed_in": "r²SCAN", "starting_structure": "a calculated one from the Alexandria database"}, "ground_state": {"method": "r²SCAN", "program": "our DFT code", "energy_above_hull_meV_per_atom": 52, "magnetic_order": "none"}, "notes_on_the_results": {"notes": ["Within 1.5 eV of the Fermi level the density of states, per eV and atom and averaged over about 0.1 eV, is highest (0.32) at −0.95 eV. Within 1.5 eV of the Fermi level it is lowest (0.23) at +0.40 eV.", "The rest of the states lies in shells that aren't named, such as most elements' outer s, or in no orbital, as between the atoms. At the Fermi level it is so large that the named shells are a poor description. Most metals' empty p shells aren't projected on, so their neighbours' counts and shares take in part of that weight."]}, "run_times": {"this_property": ["Our DFT code, r²SCAN single point with density of states (12 atoms, 10×10×10 k-mesh, 18×18×18 k-mesh for the density of states): 82 s on 16 vCPUs (AMD EPYC)."]}}